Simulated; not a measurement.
{"formula": "InP", "space_group": "P6_3mc", "property": "refractive index and optical absorption", "method": {"name": "r²SCAN+rVV10 by independent particles, moved to HSE06's gap, without excitons, local fields, phonons or spin–orbit coupling", "program": "dft", "known_error": "In our tests on 54 crystals with direct gaps over 1.2 eV, it missed the refractive index measured below the gap by 3% on average, while Abbe numbers were about a quarter too high, and absorption near the edge was often only half the measured."}, "notes": ["The onsets share the error of HSE06's gap. In our tests on 150 semiconductors to which it gave 1 to 4 eV, HSE06 missed the measured gap by 0.3 eV on average, and was up to about 1 eV too narrow in ionic ones.", "The remaining notes are on the crystal's structure and ground state.", "The gap in r²SCAN+rVV10 is typically 20 to 30% too narrow, by our tests."], "caution": "Some of these results are doubtful; see the notes after them.", "structure": {"cell": {"a": 4.154, "c": 6.821}, "sites": [["In", "2b", "1/3", "2/3", 0], ["P", "2b", "1/3", "2/3", 0.3744]], "relaxed_in": "r²SCAN+rVV10", "starting_structure": "a calculated one from the Open Quantum Materials Database"}, "values": {"refractive_index_at_long_wavelengths": 2.98, "electronic_permittivity": 8.89, "refractive_index_at_589_nm": 3.32, "refractive_index_at_589_nm_by_polarisation": {"across c": 3.3, "along c": 3.37}, "birefringence_at_long_wavelengths": 0.032, "birefringence_at_589_nm": 0.073, "abbe_number": null, "onset_of_direct_absorption_at_1_per_μm_eV": 1.57, "onset_above_band_gap_eV": 0.09, "onset_of_direct_absorption_at_10_per_μm_eV": 2.96, "direct_absorption_at_589_nm_per_μm": 4.3, "efficiency_of_an_ideal_solar_cell_0.5_μm_thick_by_direct_absorption_percent": 29.0}, "measured": ["Measured on InP (cubic, F-43m): electronic permittivity 9.52.", "Measured on InP (cubic, F-43m): electronic permittivity 9.9.", "Measured on InP (zincblende, F-43m): electronic permittivity 9.61 (from oscillator fit, infrared reflectance).", "Measured on InP (F-43m): refractive index 3.1 (at 4000 nm).", "Measured on InP (F-43m): refractive index 3.17 (at 1500 nm).", "Measured on InP (F-43m): refractive index 3.4.", "Measured on InP (F-43m): refractive index 3.41 (at the band gap energy).", "Measured on InP (F-43m): refractive index 3.45 (at the band-gap energy).", "Measured on InP (F-43m): refractive index 3.5 (at 920 nm).", "Measured on InP (F-43m): refractive index 3.45 (at 918 nm)."], "ground_state": {"method": "r²SCAN+rVV10", "program": "dft", "energy_above_hull_meV_per_atom": 0, "magnetic_order": "none"}, "notes_on_the_results": {"notes": ["Every transition is moved up by 0.35 eV, which makes the least direct gap 1.48 eV, as in HSE06. That is also its band gap.", "The transition across r²SCAN+rVV10's least direct gap, at Γ, is allowed: its Kane energy 2|p|²/m is 8.2 eV, as a mean over polarisations (12 across c and 0.00 along c). That is summed over the 2 transitions within about 0.03 eV of the lowest. Another strong transition lies only 0.12 eV higher, and isn't counted.", "Some polarisation reaches 1 per μm at 1.52 eV, and at 1.63 eV all of them do, a spread of 0.10 eV. By axis, it is first reached at 1.52 eV across c and 1.63 eV along c.", "Up to 8 eV, the mean ε₂, smoothed, has peaks of 20 at 4.3 eV and 16 at 5.6 eV.", "Light of 589 nm lies above the direct gap, so the index there is the real part of a complex one, which we haven't tested and which can change fast with the wavelength. The mean index rises by 0.1745 from 656 to 486 nm, for an Abbe number of 13.3, which doesn't count, since the crystal absorbs at or near those wavelengths.", "Sunlight (AM1.5G) offers 29.6 mA/cm² above the band gap of 1.48 eV, of which a film 500 nm thick on a mirror, with no reflection at its front, absorbs 26.6. With only the radiative loss of a perfect absorber with that gap, a film's efficiency would be 29.0%."]}, "run_times": {"this_property": ["HSE06 single point (4 atoms, 196 k-points): 10 s on 16 vCPUs (AMD EPYC).", "r²SCAN+rVV10 single point with independent-particle optics, 2 runs (4 atoms, 196 k-points): 17 s (1 k-point for the optics, 7 empty bands) and 60 s (20 empty bands) on 4 vCPUs (Intel Xeon).", "Together these used 7.8 vCPU-minutes."]}}